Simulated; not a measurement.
{"formula": "Cr2AlC", "space_group": "P6_3/mmc", "property": "the elastic constants, and the bulk, shear and Young's moduli", "method": {"name": "small strains, starting from the crystal as relaxed in rVV10", "program": "VASP 6.6.1", "run_in": "rVV10", "as_run": ["VASP strained the relaxed crystal, in rVV10."], "in_general": "The cell is strained slightly along each independent direction, its atoms are relaxed, and the elastic constants are read from the stresses, in the ground state's own method and magnetic order. The moduli are Hill's means for a dense polycrystal at 0 K. They say how a perfect crystal gives at first, and nothing of when it yields or breaks. Our DFT code, VASP or ABINIT gives the forces and stresses, and our own scripts fit the constants to them. Outside our DFT code they also relax the atoms, and they correct VASP's stress for its cutoff."}, "notes": ["VASP strained the relaxed crystal, in rVV10."], "values": {"bulk_modulus_in_GPa": 175, "shear_modulus_in_GPa": 129, "Young's_modulus_in_GPa": 311}, "structure": {"cell": {"a": 2.856, "c": 12.759}, "sites": [["Cr", "4f", "1/3", "2/3", 0.5854], ["Al", "2c", "1/3", "2/3", 0.25], ["C", "2a", 0, 0, 0]], "relaxed_in": "rVV10", "starting_structure": "a calculated one from the Materials Project"}, "notes_on_the_results": {"notes": ["Elastic constants in GPa (atoms relaxed under strains of about 2%, x along a and y in the plane of a and b, averaged over magnetic domains): C₁₁ = 339, C₁₂ = 70.8, C₁₃ = 102, C₃₃ = 349, C₄₄ = 132.", "A polycrystal, by Hill's mean: bulk modulus 175 GPa, shear modulus 129 GPa, Young's modulus 311 GPa, Poisson's ratio 0.20."]}, "run_times": {"this_calculation": ["The learned potential PET-OMat, finite-difference Hessian to precondition DFT's relaxation, 7 runs (16 atoms): 9 to 14 s each on 4 vCPUs (Intel Xeon), summing to 76 s.", "VASP, rVV10 relaxation in a fixed cell for the elastic constants, 7 runs (16 atoms, 1,200 k-points, spin-polarised): from 14 min (2 steps) to 1.7 h (3 steps) on 32 vCPUs, summing to 7.2 h.", "Together these used 232 vCPU-hours."]}}